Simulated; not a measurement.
{"subject": "Diffusion of one Y adatom on Ta(100)", "series": ["Adatoms on Ta(100), in which the adatom changes", "Y adatoms on metals' bcc (100) faces, in which the substrate's metal changes"], "substrate": "The cell has Ta₉₆ and one adatom, in 13.18 × 13.18 Å at 90°, and is 23.7 Å high. It was cut from the bcc crystal (a = 3.294 Å in r²SCAN+rVV10), and its lowest 32 atoms are held. The clean slab was relaxed in each semilocal method, also from one random shake, which found nothing lower by over 0.02 eV. No other reconstruction was tried, whatever the real face does.", "method": {"r²SCAN+rVV10": "Plane-wave PAW in the DFT code, with a cutoff of 450 eV (the middle of a smooth one), 3 × 3 k-points centred on Γ, Gaussian smearing of 0.15 eV extrapolated to zero, and a dipole correction. Spin is collinear, with a free moment. Each site and saddle is converged to 0.03 eV/Å on DFT's own forces, and each saddle's DFT curvature along its path is negative or nearly zero, unless a doubt says otherwise. Forces had an SCF tolerance of 1e-6 eV an atom, which is looser than the default. Each energy had the default, and the program's search for lower electronic states.", "PBEsol": "Converged in the same way at its own lattice constant (-0.4%), with a cutoff of 420 eV. Its points began at r²SCAN+rVV10's, and it had no search of its own for other sites or paths.", "RPBE": "Converged in the same way at its own lattice constant (+1.4%), with a cutoff of 420 eV. Its points began at r²SCAN+rVV10's, and it had no search of its own for other sites or paths.", "search": "The learned potential PET-MAD-S v1.6.0 and then PET-OMat-S v1.0.0, corrected to this case's 15 r²SCAN+rVV10 points, proposed the structures. From 5 unlike places it found 1 site and traced 1 path between sites, and 2 exchanges with one surface atom, of which DFT followed the lowest if it came within about 0.6 eV of the hops. Every energy here is DFT's, but which sites a saddle joins, and the stability of each point in other directions, rest on that corrected potential. An exchange that DFT didn't follow can still end far below the adatom's lowest site.", "left_out": "The energies have no zero-point or thermal part, and no spin–orbit coupling. The cell is neutral, and the surface has no defects but those named."}, "known_errors": ["Against 87 measured barriers on flat faces, mostly of metals, r²SCAN+rVV10's median error is 26% (0.08 eV), more often too high than too low, which misses our mark of 20%. Between cases that share an adatom or a substrate and differ by over 0.1 eV, it has the right order in 169 of 186 pairs, with a mean error of 47% of the mean difference. The measurements have errors too, and those of different laboratories sometimes differ severalfold. On the 67 that all three have, the median errors are 25% in r²SCAN+rVV10, 26% in PBEsol and 19% in RPBE.", "Against 26 measured adsorption energies of metal atoms, nearly all on metals, r²SCAN+rVV10's median error is 26% (0.53 eV; always guessing the measured median gives 15%), and it binds too strongly in 21. That misses our mark of 10%.", "A harder search from other starts, begun on another potential, was made for 24 random cases of this sort. It changed none of 31 barriers by over 0.03 eV, and 2 more had a value in only one of the searches. Rearranged structures are only met by chance, and it met one over 0.1 eV below the usual search's lowest in 1 of those cases. In one its lowest site was 1.6 eV (20%) higher.", "In 15 random cases on flat metals, two more layers with a finer k-mesh and more vacuum changed barriers by a mean of 0.01 eV (2% of their mean size) and at most 0.03 eV, and adsorption energies by a mean of 0.04 eV (1% or less of their mean size) and at most 0.14 eV. In 1 case the larger cell gave no barrier. In one more the two cells' lowest sites were unlike structures, 2.8 eV apart.", "In 11 random cases on flat metals, a wider cell changed barriers by a mean of 0.01 eV (3% of their mean size) and at most 0.07 eV, and adsorption energies by a mean of 0.04 eV (1% of their mean size) and at most 0.11 eV. In one more the two cells' lowest sites were unlike structures, 1.1 eV apart."], "meanings": "An adsorption energy is from the clean slab and the free atom, and is negative where the atom binds. A barrier for hopping is the highest saddle on the lowest route that was found from the adatom's lowest site to a copy of it, less that site's energy. A structure counts as rearranged, and not as a site, if an atom of the slab has left its place, or if the adatom lies over 2 Å below where it would touch the slab from above (by covalent radii).", "energies_eV": {"barrier for hopping, in the easiest direction": {"r²SCAN+rVV10": 0.368, "PBEsol": 0.366, "RPBE": 0.413}, "adsorption energy": {"r²SCAN+rVV10": -4.303, "PBEsol": -4.576, "RPBE": -3.671}}, "agreement_between_methods": ["The barrier for hopping spans 0.047 eV among these 3 methods, or 12% of their mean size.", "The adsorption energy spans 0.905 eV among these 3 methods, or 22% of their mean size.", "They agree on the sign of each energy that more than one of them gives."], "rates_per_second": {"about": "At 25, 100, 250 and 400 °C, for crossing one copy of that saddle from the site that its barrier counts from, by transition-state theory with no tunnelling or recrossing. Every method takes r²SCAN+rVV10's prefactors, which treat the adatom alone, on a held slab, as a quantum harmonic oscillator. The prefactors haven't been checked against measurements, and an error of 0.1 eV in a barrier changes a rate 49-fold at 25 °C and 5.6-fold at 400 °C.", "hopping, in the easiest direction": {"prefactor": "2.0e12, 2.0e12, 2.0e12, 2.0e12 (from vibrations of 2.6, 2.6 and 3.8 THz at the site, and 3.4 and 3.8 THz across the saddle)", "r²SCAN+rVV10": "1.2e6, 2.1e7, 5.6e8, 3.4e9", "PBEsol": "1.3e6, 2.2e7, 5.8e8, 3.6e9", "RPBE": "2.1e5, 5.2e6, 2.1e8, 1.6e9", "fastest_over_slowest": "6.2, 4.3, 2.8, 2.2"}}, "routes_in_r²SCAN+rVV10": {"barrier for hopping, in the easiest direction": "Routes of this height span the whole plane. On the corrected potential one of them has 1 move, of 3.3 Å, and advances by (3.3, 0.0) Å."}, "sites_and_saddles_in_r²SCAN+rVV10": {"lowest site": {"place": "a fourfold hollow", "nearest_neighbours_A": "4 Ta at 3.10, 1 Ta at 3.41", "height_over_the_clean_slab's_outermost_atom_A": 2.02, "most_displaced_atom_of_the_slab": "Ta, by 0.07 Å", "adatom's_Bader_charge_e": 0.92, "adatom's_Hirshfeld_moment_muB": 0.64, "cell's_moment_muB": 2.15, "change_in_the_work_function_eV": -0.39, "atoms_around_the_adatom_A": "Y 0.00 0.00 0.00; Ta -1.69 -1.69 -1.98; Ta 1.69 -1.69 -1.98; Ta -1.69 1.69 -1.98; Ta 1.69 1.69 -1.98; Ta 0.00 0.00 -3.41"}, "saddle of the hop": {"energy_over_the_lowest_site_eV": 0.368, "place": "a bridge", "nearest_neighbours_A": "2 Ta at 2.74", "height_over_the_clean_slab's_outermost_atom_A": 1.87, "most_displaced_atom_of_the_slab": "Ta, by 0.37 Å", "adatom's_Bader_charge_e": 0.96, "adatom's_Hirshfeld_moment_muB": 0.0, "change_in_the_work_function_eV": -0.35, "adatom's_rough_share_of_the_motion_along_the_path": 0.96, "atoms_around_the_adatom_A": "Y 0.00 0.00 0.00; Ta 2.02 0.00 -1.84; Ta -2.02 0.00 -1.84; Ta 0.00 1.59 -3.25; Ta 0.00 -1.59 -3.25; Ta 1.67 3.17 -1.82; Ta -1.67 3.17 -1.82; Ta 1.67 -3.17 -1.82; Ta -1.67 -3.17 -1.82"}}, "clean_surface": {"work_function_eV": {"r²SCAN+rVV10": 3.9, "PBEsol": 3.87, "RPBE": 3.62}, "top_layer's_d_band_centre_from_the_Fermi_level_eV": {"r²SCAN+rVV10": {"Ta": 0.92}}}, "free_atom": {"moment_muB": {"r²SCAN+rVV10": 1.0, "PBEsol": 1.0, "RPBE": 1.0}}, "run_times": ["r²SCAN+rVV10 relaxation of a bulk metal in the DFT code (1 atoms): 12 s on 8 vCPUs (AMD EPYC).", "r²SCAN+rVV10 relaxation of a clean slab (96 atoms): 1,426 s on 16 vCPUs (AMD EPYC).", "search for sites and paths on the learned potential PET-MAD-S v1.6.0 (97 atoms): 203 s on 8 vCPUs (Intel Xeon).", "r²SCAN+rVV10 single points that steer the search in the DFT code, 4 runs (97 atoms): 31 to 66 s each on one H100.", "search for sites and paths on the learned potential PET-OMat-S v1.0.0, corrected to the DFT points so far, 2 runs (97 atoms): 133 to 275 s each on 8 vCPUs (AMD EPYC, Intel Xeon).", "r²SCAN+rVV10 points that settle a minimum, and its search for lower states, in the DFT code (97 atoms): 95 s on one H100.", "r²SCAN+rVV10 points that settle a saddle, and its search for lower states, in the DFT code (97 atoms): 152 s on one H100.", "r²SCAN+rVV10 single point of a clean slab, with the search for lower states, in the DFT code (96 atoms): 3,203 s on 16 vCPUs (AMD EPYC).", "r²SCAN+rVV10 states of a free atom in the DFT code (1 atoms): 132 s on 8 vCPUs (Intel Xeon).", "r²SCAN+rVV10 single points for the adatom's vibrations in the DFT code, 2 runs (97 atoms): 49 to 122 s each on one H100.", "PBEsol relaxation of a bulk metal in the DFT code (1 atoms): 8 s on 8 vCPUs (AMD EPYC).", "PBEsol relaxation of a clean slab, 2 runs (96 atoms): 50 to 502 s each on 16 vCPUs (AMD EPYC).", "PBEsol single point of a clean slab, with the search for lower states, in the DFT code (96 atoms): 601 s on 16 vCPUs (AMD EPYC).", "PBEsol states of a free atom in the DFT code (1 atoms): 35 s on 8 vCPUs (Intel Xeon).", "PBEsol points that settle a minimum, and its search for lower states, in the DFT code (97 atoms): 64 s on one H100.", "PBEsol points that settle a saddle, and its search for lower states, in the DFT code (97 atoms): 80 s on one H100.", "RPBE relaxation of a bulk metal in the DFT code (1 atoms): 9 s on 8 vCPUs (AMD EPYC).", "RPBE relaxation of a clean slab, 2 runs (96 atoms): 108 to 612 s each on 16 vCPUs (AMD EPYC, Intel Xeon).", "RPBE single point of a clean slab, with the search for lower states, in the DFT code (96 atoms): 774 s on 16 vCPUs (Intel Xeon).", "RPBE states of a free atom in the DFT code (1 atoms): 20 s on 8 vCPUs (AMD EPYC).", "RPBE points that settle a minimum, and its search for lower states, in the DFT code (97 atoms): 82 s on one H100.", "RPBE points that settle a saddle, and its search for lower states, in the DFT code (97 atoms): 90 s on one H100."]}